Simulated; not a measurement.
{"formula": "RaCuSF", "space_group": "P4/nmm", "property": "electric field gradients and quadrupole couplings", "method": {"name": "r²SCAN", "program": "dft", "known_error": "In our tests on 74 crystals, 83 quadrupole couplings of various elements lay typically 10% from the measured ones, and within 25% four times in five, though small ones can be far off."}, "notes": ["The gradients are for atoms at rest. Vzz is the tensor's principal value of largest size. A coupling is the size of eQVzz/h, for the isotope's tabulated quadrupole moment Q (Stone, IAEA, INDC(NDS)-0833, 2021).", "We haven't compared a gradient at Ra with measurement, so the known error doesn't cover it.", "The values leave out spin–orbit coupling.", "The remaining notes are on the crystal's structure and ground state.", "Nearly all the compounds of Ra from which the hull is built are copies of like elements' compounds, so a missing competing phase is likelier than usual.", "r²SCAN puts Cu's and Ag's filled d levels too high, so such a compound's gap is typically 0.6 to 1.1 eV too narrow, and can close."], "values": {"sites": {"Ra": {"Vzz_1e21_V_per_m2": -11.7, "asymmetry": 0.0}, "Cu": {"Vzz_1e21_V_per_m2": 2.2, "asymmetry": 0.0, "Vzz_axis": "along c", "isotope": "63Cu", "quadrupole_coupling_size_MHz": 11.7, "highest_NQR_line_MHz": 5.84}, "S": {"Vzz_1e21_V_per_m2": -1.51, "asymmetry": 0.0, "isotope": "33S", "quadrupole_coupling_size_MHz": 2.53, "highest_NQR_line_MHz": 1.26}, "F": {"Vzz_1e21_V_per_m2": 1.4, "asymmetry": 0.0}}}, "structure": {"origin_choice": 2, "cell": {"a": 4.173, "c": 9.299}, "sites": [["Ra", "2c", 0.25, 0.25, 0.3169], ["Cu", "2a", 0.75, 0.25, 0], ["S", "2c", 0.25, 0.25, 0.8646], ["F", "2b", 0.75, 0.25, 0.5]], "relaxed_in": "r²SCAN", "starting_structure": "a guess, made by putting other elements into another crystal's structure, with its cell estimated from like compounds, by learned potentials and a fit to DFT's volumes"}, "ground_state": {"method": "r²SCAN", "program": "dft", "energy_above_hull_meV_per_atom": 17, "magnetic_order": "none"}, "notes_on_the_results": {"notes": ["By Löwdin's projections, Cu's d orbitals hold 9.83 electrons, and dxy + dx²−y² − (dxz + dyz)/2 − dz² is +0.01, with z along the axis of Vzz. These counts move charge from anions to cations, so they compare only between sites with like neighbours, and to about 0.03 electron. A positive imbalance makes Vzz more positive, but uneven p orbitals, which aren't counted, often outweigh it."]}, "run_times": {"this_property": ["r²SCAN single point with electric field gradients (8 atoms, 256 k-points): 12 s on 4 vCPUs (Intel Xeon).", "r²SCAN single point (8 atoms, 256 k-points): 17 s on 4 vCPUs (Intel Xeon).", "Together these used 1.9 vCPU-minutes."]}}